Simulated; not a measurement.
{"formula": "SrPtBr6", "space_group": "C2/c", "property": "spin–orbit splittings at the band edges", "method": {"name": "r²SCAN with spin–orbit coupling", "program": "dft", "known_error": "In our tests on 11 semiconductors with no atom heavier than tellurium, r²SCAN's split-off energies were typically 5% under the measured ones (in Carrier and Wei, arXiv:cond-mat/0403409), while its gaps are usually too narrow, and its spin splittings have had only one test against measurement (Sakano et al., arXiv:1205.3005)."}, "notes": ["The bands, and so the gap, were made self-consistent with spin–orbit coupling, with no atom moved.", "The crystal has an inversion, which with time reversal keeps every level twofold, so no band's spins are split.", "Coordinates of k are in the reciprocal axes of the conventional cell.", "The remaining notes are on the crystal's structure and ground state.", "In our tests on compounds of Rh, Ir, Pd, Pt or Au with oxygen or a halogen, the gap in r²SCAN+rVV10 was typically 30 to 50% narrower than HSE06's, which may itself be too wide."], "caution": "The crystal's structure or ground state is in some doubt; see the notes after the results.", "structure": {"cell": {"a": 9.888, "b": 8.863, "c": 10.704, "beta": 87.5}, "sites": [["Sr", "4e", 0, 0.0352, 0.25], ["Pt", "4c", 0.25, 0.25, 0], ["Br", "8f", 0.0168, 0.3182, 0.0751], ["Br", "8f", 0.1867, 0.2772, 0.7792], ["Br", "8f", 0.1855, 0.0203, 0.4985]], "relaxed_in": "r²SCAN+rVV10", "starting_structure": "a calculated one from the Alexandria database"}, "values": {"r²SCAN_gap_without_the_coupling_eV": 1.6, "r²SCAN_gap_with_the_coupling_eV": 1.57, "valence_top_at": "near k = (0.42, 0, 0.37)", "conduction_bottom_at": "zone-boundary point k = (1, 0, 0)", "valence_spin_splitting_meV": 0, "valence_spin_splitting_coefficient_α_eV_Å": 0, "conduction_spin_splitting_meV": 0, "conduction_spin_splitting_coefficient_α_eV_Å": 0}, "ground_state": {"method": "r²SCAN+rVV10", "program": "dft", "energy_above_hull_meV_per_atom": 0, "magnetic_order": "none"}, "notes_on_the_results": {"notes": ["Without the coupling, neither edge is a threefold level that lies clear of the other bands, so no split-off energy is given.", "The remaining notes are on the crystal's structure and ground state.", "The crystal's relaxation moved far from the starting structure."]}, "run_times": {"this_property": ["r²SCAN single point (16 atoms, 24 k-points): 12 s on 4 vCPUs (Intel Xeon).", "r²SCAN single point (16 atoms, 96 k-points): 16 s on 16 vCPUs (Intel Xeon).", "r²SCAN single point with band energies, 3 runs (16 atoms, 24 k-points): from 7 s (bands at 42 k-points) to 15 s (bands at 34 k-points) on 16 vCPUs (Intel Xeon), summing to 31 s.", "r²SCAN+SOC single point with band energies (16 atoms, 24 k-points, with a search for the band edges over many further k-points): 74 s on 16 vCPUs (Intel Xeon).", "Together these used 33 vCPU-minutes."]}}